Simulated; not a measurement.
{"material": "amorphous Mg₇₀Cu₃₀", "nominal_atomic_percent": {"Cu": 30.0, "Mg": 70.0}, "how_its_cells_were_made": "The learned potential PET-MAD-S 1.6 cooled 6 melts of about 100 atoms (starting temperature 1300 to 1400 K) at 14 to 15 K/ps, with its pressure corrected to DFT's, to 45% of their starting temperature, and then to 300 K in a few ps. VASP, in r²SCAN at one k-point, without spin, then relaxed each glass's atoms and volume at 0 K. So fast a quench leaves more disorder than a real glass has, and the composition may really crystallise or unmix.", "cell": "Number 6 of 6. One cell's values scatter about the glass's.", "atoms_in_the_cell": {"Cu": 30, "Mg": 70}, "structure": {"method": "A learned potential's quench, relaxed in r²SCAN by VASP.", "cubic_cell_side_angstrom": 12.291, "positions_angstrom": {"Cu": [[9.29, 1.98, 11.95], [2.0, 7.6, 6.31], [2.37, 0.67, 11.39], [6.32, 4.53, 4.04], [10.5, 6.77, 9.16], [5.68, 10.37, 6.33], [7.84, 0.71, 0.99], [5.35, 4.53, 1.66], [2.86, 9.77, 5.61], [11.05, 10.68, 6.01], [1.98, 6.41, 11.26], [4.52, 7.97, 5.58], [5.95, 11.81, 2.18], [10.15, 4.14, 0.36], [8.51, 3.35, 10.15], [8.76, 12.14, 8.61], [10.33, 1.59, 9.69], [10.93, 0.26, 7.62], [0.17, 8.85, 2.59], [4.11, 3.51, 3.41], [6.0, 6.39, 0.25], [6.78, 8.38, 11.47], [5.45, 0.88, 0.25], [2.12, 10.6, 10.52], [8.54, 5.19, 8.64], [0.49, 9.32, 4.99], [11.89, 9.77, 10.88], [6.07, 8.22, 7.43], [0.89, 6.72, 1.71], [10.24, 0.04, 1.19]], "Mg": [[3.87, 5.42, 5.21], [9.85, 11.66, 11.05], [5.4, 2.75, 5.76], [6.57, 6.72, 9.51], [11.81, 1.88, 12.12], [0.15, 12.27, 9.83], [0.54, 0.33, 5.61], [0.03, 2.52, 7.75], [6.46, 2.24, 2.58], [4.81, 10.13, 3.81], [4.17, 8.12, 10.76], [3.93, 0.92, 3.23], [2.34, 2.56, 5.21], [1.35, 8.34, 9.48], [8.88, 6.12, 4.45], [6.63, 5.71, 6.46], [7.33, 0.94, 10.49], [7.96, 4.87, 1.95], [4.19, 4.98, 10.8], [4.72, 11.27, 10.66], [11.69, 7.04, 11.53], [0.88, 5.58, 9.04], [7.09, 10.0, 9.17], [1.7, 4.58, 3.11], [3.88, 9.75, 8.12], [4.49, 1.98, 10.37], [0.53, 4.54, 0.41], [12.18, 6.69, 4.27], [10.59, 6.28, 1.88], [7.27, 10.7, 0.08], [8.72, 7.69, 7.41], [8.63, 5.88, 11.41], [3.33, 3.5, 7.94], [6.68, 3.39, 12.01], [9.81, 0.74, 5.23], [3.38, 6.15, 1.12], [9.81, 2.29, 2.34], [8.4, 10.7, 6.46], [6.31, 3.7, 8.75], [3.48, 11.48, 0.95], [11.37, 11.3, 3.32], [10.89, 4.2, 10.11], [11.74, 7.85, 6.99], [0.81, 1.55, 2.57], [1.92, 10.88, 3.39], [11.49, 3.34, 4.69], [7.1, 8.56, 4.89], [5.54, 6.78, 3.13], [10.52, 10.04, 8.57], [3.71, 12.17, 5.99], [7.97, 8.01, 1.62], [1.78, 8.78, 0.34], [1.03, 10.45, 7.47], [5.07, 8.95, 1.15], [10.47, 5.08, 6.96], [1.66, 3.02, 10.39], [0.49, 11.44, 0.52], [10.1, 8.82, 4.28], [6.61, 0.17, 4.8], [2.58, 7.92, 3.58], [6.09, 0.36, 7.84], [3.34, 2.74, 0.84], [8.9, 2.37, 7.69], [9.27, 8.66, 10.77], [3.83, 6.64, 8.0], [8.41, 11.1, 2.89], [2.72, 0.45, 8.65], [1.17, 5.06, 6.28], [10.52, 9.53, 1.01], [8.35, 3.26, 4.91]]}}, "density": {"method": "The volume that VASP's r²SCAN gave after the learned potential's quench.", "known_error": "Against 31 measured amorphous metals it was 3% high on average, and its root-mean-square error in a change was 9%.", "g_per_cm3": 3.23}, "resistivity": {"method": "Calculated by the Kubo–Greenwood formula, in r²SCAN without spin, by our plane-wave PAW DFT code, at 500 eV on a shifted 3×3×3 mesh. The formula's delta function is broadened to a half-width of 0.1 eV at 1/e of its height. The conductivity is averaged over the axes. The structure is VASP's relaxed one, with no thermal motion, so the temperature enters only by the Fermi function. Spin–orbit coupling, localisation beyond the cell, and a real sample's impurities, voids and surfaces are left out.", "known_error": "It narrowly missed our bar on 93 measured amorphous metals with under 40% of Mn, Fe and Co. It was about 10% low on average, and the root-mean-square error of the logarithm was 26% (32% among films), against 53% for one constant. By a split made afterwards, the 71 that are based on transition metals give 21% against 28%, with 83% of clearly different pairs in the right order, where our bar is 85%. All ten that measure over 300 µΩ cm came out at 0.4 to 0.7 of that. Only one of the 93 held nitrogen, and none was a boride or phosphide of an early transition metal.", "cautions": ["Some of these results are doubtful; see the notes after them."], "at_300_k_microohm_cm": 58.9, "at_other_broadenings_microohm_cm": {"0.05 eV": 105.0, "0.2 eV": 60.8, "0.4 eV": 72.3}, "notes_on_the_results": {"cautions": ["In this cell, the program found no broadening at which the conductivity is level at 300 K.", "Halving or doubling the broadening changes it by over a fifth, so it isn't converged.", "Among the 16 checked alloys that were calculated at under 100 µΩ cm, one constant did nearly as well as this method (27% against 24%), and so good a conductor can need a larger cell."]}}, "density_of_states": {"method": "Our sums over the same levels, in r²SCAN without spin, by our plane-wave PAW DFT code, each broadened by exp(−x²/s²) with s = 0.15 eV, and counting both spins.", "known_error": "It wasn't checked against measurements. A measured Sommerfeld coefficient is larger than the bare one, by the electrons' coupling to vibrations and spins.", "at_the_fermi_level_per_ev_and_atom": 0.27}, "run_times": ["r²SCAN ground state and Kubo–Greenwood sums in our DFT code (100 atoms): 210 s on 16 vCPUs (AMD EPYC)."]}